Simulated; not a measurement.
{"formula": "MnRhZn2", "space_group": "Fm-3m", "property": "magnetic ground state among collinear orders", "method": {"name": "r²SCAN", "program": "dft", "known_error": "On metals of V to Ni other than oxides and halides in our tests, it told rightly whether a magnet has a net moment or is an antiferromagnet in 82 of 96, made strong magnets' net moments 14% too large on average, and gave moments to 13 of 22 that have no magnetic order. Its competing phases and elements may have used any of our builds. Put on one zero, their energies agreed within 0.13 meV per atom in nine of ten, but about one magnetic run in fifty ended in another state."}, "notes": ["The moments are spins alone, and a site's is that within a sphere whose radius is about 0.4 of its atom's shortest bond.", "Plain r²SCAN's moments in the antiferromagnetic metals that we tested were about right where the measured ones are large, but 1 to 2 μB too high where those are about 2 μB or less. Plain r²SCAN also gives moments, small or large, to many metals that have no magnetic order."], "caution": "Some of these results are doubtful; see the notes after them.", "values": {"magnetic_order": "antiferromagnetic", "kind_of_order_is_decided_in_this_method": true, "net_moment_μB_per_formula_unit": 0.0, "site_moments_μB": {"Mn": [3.83, -3.83]}, "list_of_orders": [{"order": "the ground state's order (spins opposed in half of the Mn–Mn pairs at 4.24 Å and all at 6.00 Å)", "energy_meV_per_magnetic_atom": -59}, {"order": "parallel spins", "energy_meV_per_magnetic_atom": 0}, {"order": "spins opposed in 2/3 of the Mn–Mn pairs at 4.24 Å and 1/3 at 6.00 Å", "energy_meV_per_magnetic_atom": 136}, {"order": "spins opposed in 2/3 of the Mn–Mn pairs at 4.24 Å and none at 6.00 Å", "energy_meV_per_magnetic_atom": 211}]}, "structure": {"cell": {"a": 6.016}, "sites": [["Mn", "4a", 0, 0, 0], ["Rh", "4b", 0.5, 0.5, 0.5], ["Zn", "8c", 0.25, 0.25, 0.25]], "relaxed_in": "r²SCAN", "starting_structure": "a calculated one from the Open Quantum Materials Database"}, "ground_state": {"method": "r²SCAN", "program": "dft", "energy_above_hull_meV_per_atom": 0}, "notes_on_the_results": {"notes": ["By their coarse meshes of k-points, the list's energies can be several meV off.", "Spins are opposed in half of the Mn–Mn pairs at 4.25 Å and in all at 6.02 Å. The spins form alternating (111) layers, 3.5 Å apart.", "This is the lowest state found from four collinear starts. The list's distances and energies, per Mn, are from rougher runs with fewer k-points, on the structure relaxed from parallel spins. With the two compared states relaxed and with the full k-points, this state lies 53 meV per Mn below parallel spins.", "In its magnetic order, a distortion strains the crystal by up to 0.3%, which is averaged out in the structure that is given."]}}